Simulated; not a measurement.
{"formula": "SrPdGe2Si", "space_group": "I4mm", "property": "plasma frequency and Fermi velocity", "method": {"name": "r²SCAN", "program": "The DFT code and BoltzTraP2 26.3.1", "known_error": "In our tests on 28 metals, its plasma frequencies missed the measured ones by 13% in the median and were mostly too high, most of all in the magnets Fe and FeSn, at 1.7 and 2.6 times the measured."}, "notes": ["BoltzTraP2 interpolated the bands from 180 irreducible k-points. The sums over the Fermi surface are at 300 K, without spin–orbit coupling. The plasma frequency is Drude's, unscreened. All electrons are taken to have one mean free path λ, which isn't calculated. Correlations that make electrons heavier are left out."], "values": {"plasma_frequency_eV": 5.33, "rms_fermi_velocity_1e5_m_per_s": 8.06, "resistivity_times_mean_free_path_1e-16_ohm_m2": 14.9, "lowest_plasma_frequency_eV": 4.42, "highest_plasma_frequency_eV": 5.73, "resistivity_times_mean_free_path_along_best_axis_1e-16_ohm_m2": 13.6, "resistivity_times_mean_free_path_along_worst_axis_1e-16_ohm_m2": 18.5}, "structure": {"cell": {"a": 4.436, "c": 10.106}, "sites": [["Sr", "2a", 0, 0, 0], ["Pd", "2a", 0, 0, 0.3657], ["Ge", "4b", 0, 0.5, 0.245], ["Si", "2a", 0, 0, 0.6043]], "relaxed_in": "r²SCAN", "starting_structure": "a calculated one from the Open Quantum Materials Database"}, "ground_state": {"method": "r²SCAN", "program": "dft", "energy_above_hull_meV_per_atom": 13, "magnetic_order": "none"}, "notes_on_the_results": {"notes": ["The plasma frequency is 5.73 eV in the ab plane and 4.42 along c, with a root mean square of 5.33. On their own k-mesh, these sums have 0.33 states per eV and atom at the Fermi level.", "The resistivity times λ is 13.6 × 10⁻¹⁶ Ω m² in the ab plane and 18.5 along c, with a harmonic mean of 14.9."]}, "run_times": {"this_property": ["r²SCAN single point with band energies, 3 runs (5 atoms, 512 k-points): from 17 s (bands at 89 k-points) to 31 s (bands at 320 k-points) on 4 vCPUs (AMD EPYC), summing to 70 s.", "BoltzTraP2, band interpolation and Boltzmann transport, 2 runs (5 atoms, 3 bands): 9 s (89 irreducible k-points) and 10 s (180 irreducible k-points) on 4 vCPUs (AMD EPYC).", "Together these used 5.9 vCPU-minutes."]}}